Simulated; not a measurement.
{"formula": "Sr3LuCrO6", "space_group": "R-3c", "property": "refractive index and optical absorption", "method": {"name": "r²SCAN+U by independent particles, moved to HSE06's gap, without excitons, local fields, phonons or spin–orbit coupling", "program": "dft", "known_error": "We have no test on magnets, and in our tests on 54 other crystals with direct gaps over 1.2 eV, it missed the refractive index measured below the gap by 3% on average."}, "notes": ["In a magnet one shift for all transitions is crude, and those within an ion's own shell, which colour many such crystals, are missing.", "r²SCAN puts lutetium's filled 4f level too high, so it may form the valence top here or mix into it, where a real crystal's doesn't.", "The onsets share the error of HSE06's gap. In our tests on 44 magnetic insulators of 3d metals, HSE06 missed the measured gap, mostly an edge of absorption, by 0.7 eV on average, and was usually too wide.", "Coordinates of k are in the reciprocal axes of the conventional cell.", "The remaining notes are on the crystal's structure and ground state.", "In our tests on oxides, the gap in r²SCAN with a U missed measured ones by 0.5 eV on average, and was about as often too wide as too narrow.", "r²SCAN+U can choose the wrong magnetic order, or give one to a crystal that really has none."], "values": {"refractive_index_at_long_wavelengths": 1.94, "electronic_permittivity": 3.78, "refractive_index_at_589_nm": 1.98, "refractive_index_at_589_nm_by_polarisation": {"across c": 1.95, "along c": 2.05}, "birefringence_at_long_wavelengths": 0.092, "birefringence_at_589_nm": 0.104, "abbe_number": 37, "onset_of_direct_absorption_at_1_per_μm_eV": 4.82, "onset_above_band_gap_eV": 0.02, "onset_of_direct_absorption_at_10_per_μm_eV": 4.91, "direct_absorption_at_589_nm_per_μm": 0, "efficiency_of_an_ideal_solar_cell_0.5_μm_thick_by_direct_absorption_percent": 0.0}, "structure": {"cell": {"a": 9.746, "c": 11.172}, "sites": [["Sr", "18e", 0.366, 0, 0.25], ["Lu", "6a", 0, 0, 0.25], ["Cr", "6b", 0, 0, 0], ["O", "36f", 0.0201, 0.1729, 0.3885]], "relaxed_in": "r²SCAN+U (U = 1 eV on Cr)", "starting_structure": "a guess, made by putting other elements into another crystal's structure, and relaxing or resizing it with learned potentials"}, "ground_state": {"method": "r²SCAN+U", "program": "dft", "energy_above_hull_meV_per_atom": 0, "magnetic_order": "antiferromagnetic"}, "notes_on_the_results": {"notes": ["Every transition is moved up by 1.28 eV, which makes the least direct gap 4.82 eV, as in HSE06. The band gap in HSE06 is 4.79 eV, and without phonons nothing is absorbed between the two.", "The transition across r²SCAN+U's least direct gap, at the zone-boundary point k = (0.5, 0, 0.5), is weak: its Kane energy 2|p|²/m is 0.38 eV, as a mean over polarisations (0.08 across c and 1.0 along c). That is summed over the 2 transitions within about 0.03 eV of the lowest. The first transition at that point whose mean Kane energy is 1 eV or more lies 1.59 eV higher. But absorption is strong just above that gap, so the transition across the least direct gap doesn't describe the edge.", "The polarisations' onsets lie close together: their spread, from where one reaches 1 per μm to where all do, is 0.03 eV.", "Up to 12 eV, the mean ε₂, smoothed by 0.1 eV, has 5 peaks, of which the lowest in energy and the most prominent are 0.99 at 5.0 eV, 3.8 at 6.6 eV, 4.6 at 8.0 eV and 4.7 at 9.8 eV."]}, "run_times": {"this_property": ["HSE06 single point with band energies (22 atoms, 3×3×3 k-mesh, bands at 3 k-points, spin-polarised): 2.2 min on 16 vCPUs (Intel Xeon).", "r²SCAN+U single point with independent-particle optics (22 atoms, 128 k-points, 221 bands, k·p interpolation between the k-points, spin-polarised): 2.4 min on 16 vCPUs (Intel Xeon).", "r²SCAN+U single point with independent-particle optics (22 atoms, 128 k-points, 1 k-point for the optics, 89 empty bands, spin-polarised): 44 s on 16 vCPUs (Intel Xeon).", "Together these used 86 vCPU-minutes."]}}